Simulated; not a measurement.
{"formula": "RaScAtO6", "space_group": "P312", "property": "relaxed structure and formation energy", "method": {"name": "r²SCAN", "program": "our DFT code", "known_error": "On oxides and halides in our tests, it missed measured formation enthalpies by 0.07 eV per atom and volumes by 1% on average."}, "notes": ["A learned potential took the relaxation's first steps, and DFT finished it. No distortion of lower symmetry was looked for, except any that an order of spins or orbitals brings, so the crystal may be unstable against one.", "The values with spin–orbit coupling rest on a further run, with no atom moved. All the others leave it out. In our tests on six compounds, our DFT code and VASP differed by 0.01 eV per atom on average in the coupling's effect on the formation energy.", "The hull is built from a list of measured and predicted phases of these elements, in the same method. Most of those were relaxed by a learned potential and then loosely by DFT, which in a few left the potential's cell as it was.", "Our list of phases has no other structure of this formula, so none was compared.", "Nearly all the compounds of At and Ra from which the hull is built are copies of like elements' compounds, so a missing competing phase is likelier than usual.", "Spin–orbit coupling, left out unless a result names it, is strong in At. In our r²SCAN tests it raised four astatides' formation energies by 0.2 eV per At atom, lowered KAtF₄'s by as much, and narrowed the astatides' gaps by up to 0.9 eV.", "The gap in r²SCAN is typically 20 to 30% too narrow, by our tests."], "structure": {"cell": {"a": 5.527, "c": 5.883}, "sites": [["Ra", "1a", 0, 0, 0], ["Sc", "1d", "1/3", "2/3", 0.5], ["At", "1f", "2/3", "1/3", 0.5], ["O", "6l", 0.3952, 0.016, 0.6938]], "relaxed_in": "r²SCAN", "before_relaxation": {"source": "a guess, made by putting other elements into another crystal's structure, with its cell estimated from like compounds, by learned potentials and a fit to DFT's volumes", "space_group": "P312", "cell": {"a": 5.551, "c": 5.784}, "sites": [["Ra", "1a", 0, 0, 0], ["Sc", "1d", "1/3", "2/3", 0.5], ["At", "1f", "2/3", "1/3", 0.5], ["O", "6l", 0.3934, 0.0092, 0.7021]]}}, "values": {"formation_energy_eV_per_atom": -1.906, "energy_above_hull_meV_per_atom": 57, "band_gap_eV": 1.53, "gap_is_direct": true, "least_direct_gap_eV": 1.53, "density_g_per_cm3": 6.15, "volume_Å3_per_atom": 17.3, "magnetic_order": "none", "formation_energy_with_spin_orbit_eV_per_atom": -1.821, "band_gap_with_spin_orbit_eV": 1.52, "least_direct_gap_with_spin_orbit_eV": 1.52, "dimensions_of_bonding": 3, "is_polar": false, "nearest_neighbours_Å": {"At–O": 2.0, "Sc–O": 2.12, "Ra–O": 2.8}, "neighbours": {"Ra": "6 O at 2.80 Å [RaO₆ octahedron, angles 83 to 99°]", "Sc": "6 O at 2.12 Å [ScO₆ octahedron, angles 76 to 99°]", "At": "6 O at 2.00 Å", "O": "1 At at 2.00 Å, 1 Sc at 2.12 Å (At–O–Sc 102°) and 1 Ra at 2.80 Å"}, "lowest_mixture_of_other_formulas": [{"formula": "RaAt2O6", "space_group": "C2/c", "share_of_atoms": 0.375, "formation_energy_eV_per_atom": -1.084, "structure_is_by_analogy": true}, {"formula": "Sc2O3", "space_group": "Ia-3", "share_of_atoms": 0.278, "formation_energy_eV_per_atom": -3.857, "structure_is_from": "the Materials Project"}, {"formula": "Ra5At2O12", "space_group": "Pnma", "share_of_atoms": 0.264, "formation_energy_eV_per_atom": -1.831, "structure_is_by_analogy": true}, {"formula": "O2", "space_group": "C2/m", "share_of_atoms": 0.083, "formation_energy_eV_per_atom": -0.028, "structure_is_from": "the Materials Project"}], "energy_above_that_mixture_meV_per_atom": 57}, "notes_on_the_results": {"notes": ["Through its 6 O, Ra shares corners with 6 Sc and 6 At. Through its 6 O, Sc shares edges with 3 At, and corners with 6 Ra. Through its 6 O, At shares edges with 3 Sc, and corners with 6 Ra.", "The formation energy is relative to bcc Ra, hcp Sc (ferromagnetic in r²SCAN, unlike the real metal; the moments lower that metal by about 40 meV per Sc atom), solid At₂ (a calculated form, as the solid has never been made) and O₂ molecules.", "The relaxed crystal is itself among the listed phases, one built by analogy with a form of BaScIO₆.", "Astatine and radium have no stable isotopes, so this crystal is radioactive.", "No moments survive from a start with parallel spins.", "The band gap is direct, at Γ."]}, "run_times": {"relaxation_and_ground_state": ["The learned potential PET-MAD, first guess at the structure, which DFT may not use (9 atoms): 13 s on 4 vCPUs (Intel Xeon).", "Our DFT code, r²SCAN single point, 3 runs (9 atoms): from 7 s (4×4×4 k-mesh) to 25 s (4×4×4 k-mesh, spin-polarised) on 4 vCPUs (Intel Xeon), summing to 45 s.", "Our DFT code, r²SCAN relaxation (9 atoms, 4×4×4 k-mesh, 12 steps): 91 s on 4 vCPUs (Intel Xeon).", "Our DFT code, r²SCAN single point with band energies, 2 runs (9 atoms, 4×4×4 k-mesh): 10 s (bands at 3 k-points) and 19 s (bands at 66 k-points) on 4 vCPUs (Intel Xeon).", "Our DFT code, r²SCAN+SOC single point with band energies (9 atoms, 4×4×4 k-mesh, bands at 9 k-points): 70 s on 4 vCPUs (Intel Xeon).", "Together these used 17 vCPU-minutes."]}}